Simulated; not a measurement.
{"formula": "Na4FeCl6F", "space_group": "F-43m", "property": "Bader charges", "method": {"name": "r²SCAN+U+rVV10 (U = 2.5 eV on Fe), with Bader's analysis of the density", "program": "our DFT code", "known_error": "In our tests on over 100 crystals, our DFT code's and VASP's mean charges of an element differed by 0.01 e in the median, and by about 0.3 e at most, in perchlorates, where our DFT code's match a calculation with all the electrons."}, "notes": ["A Bader charge is not an oxidation state: in a salt it's usually smaller, and in an alloy it also counts how the atoms share the space.", "Our own script averages the atoms' charges, and gives any maximum of the density on a bond between two like atoms of a non-metal or metalloid to those atoms.", "The remaining notes are on the crystal's structure and ground state.", "In our tests on five chlorides and bromides, the gap in r²SCAN with a U was up to 1.5 eV too narrow. We have tested no fluoride, whose gap may be several eV too narrow.", "r²SCAN+U+rVV10 can choose the wrong magnetic order, or give one to a crystal that really has none."], "values": {"mean_charges_e": {"Na": 0.88, "Fe": 1.73, "Cl": -0.73, "F": -0.89}, "mean_basin_volumes_Å3": {"Na": 9.9, "Fe": 9.3, "Cl": 35.8, "F": 20.7}}, "structure": {"cell": {"a": 11}, "sites": [["Na", "16e", 0.3619, 0.3619, 0.3619], ["Fe", "4a", 0, 0, 0], ["Cl", "24f", 0.2189, 0, 0], ["F", "4c", 0.25, 0.25, 0.25]], "relaxed_in": "r²SCAN+U+rVV10 (U = 2.5 eV on Fe)", "starting_structure": "a calculated one, made by putting other elements into a structure from the Materials Project or the Crystallography Open Database and relaxing it with the learned potential PET-OMat"}, "ground_state": {"method": "r²SCAN+U+rVV10", "program": "our DFT code", "energy_above_hull_meV_per_atom": 155, "magnetic_order": "antiferromagnetic"}, "notes_on_the_results": {"notes": ["The basins leave out 15% of the cell, where the density is under 0.001 electrons per bohr³."]}, "run_times": {"this_property": ["Our DFT code, r²SCAN+U+rVV10 single point with Bader charges (24 atoms, 64 k-points, spin-polarised): 60 s on 16 vCPUs (Intel Xeon)."]}}